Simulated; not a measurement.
{"formula": "CaZn2Ga", "space_group": "Amm2", "property": "orbital make-up of the electronic states", "method": {"name": "r²SCAN, with Löwdin's projections of the states", "program": "our DFT code", "known_error": "In our tests on 61 crystals, our DFT code and VASP agreed within 0.05 eV on a centre and 1 point on a share nine times in ten, but another choice of orbitals often changes a share by 10 to 60% of itself, and typically moves a centre by 0.1 eV, or by 0.3 for an early metal's d and 0.7 for a metal's p."}, "notes": ["Our DFT code projects the states on free atoms' orbitals, made orthogonal by Löwdin's method, and our own script averages over energy, so counts and shares are approximate.", "A shell's centre is the mean energy of the middle 80% of its filled states, over all its element's atoms, and its marks are the means around their 10% and 90% points. Its count includes its share of the bonds, so a formally empty shell has one too.", "In our tests against measurement (in arXiv:1505.05245 and arXiv:2007.11150), r²SCAN put the d states of Zn and Cd 1.6 to 3.2 eV too high.", "Energies are from the Fermi level, and states are counted down to −17 eV. A shell may have gaps between its marks, so its centre is a mean and needn't be a level. Weight in a distant band can pull a mark far out, and the centre too.", "Densities of states are of both spins, and are converged to about 5%, except beside narrow peaks and in dips. Those at the Fermi level are averaged over about 0.1 eV, so beside a steep edge they take in its tail.", "The rest of the states lies in shells that aren't named, such as most elements' outer s, or in no orbital, as between the atoms. Most metals' empty p shells aren't projected on, so their neighbours' counts and shares take in part of that weight.", "The empty d shell of Ca is projected on for the shares, and not for the counts.", "The d shell of Ca is wide enough to take in part of the neighbours' states, so its weight at the Fermi level can be too high."], "values": {"filled_shells": {"Zn 3d": {"electrons_per_atom": 10.0, "centre_eV": -7.4, "lower_mark_eV": -7.8, "upper_mark_eV": -7.0}, "Ga 4s": {"electrons_per_atom": 1.5, "centre_eV": -6.22, "lower_mark_eV": -8.9, "upper_mark_eV": -2.2}, "Ga 4p": {"electrons_per_atom": 3.2, "centre_eV": -2.54, "lower_mark_eV": -6.5, "upper_mark_eV": -0.5}}, "states_at_the_fermi_level_per_eV_per_atom": 0.32, "mean_states_per_eV_per_atom_in_ranges_from_the_fermi_level": {"−1.5 to 0 eV": 0.45, "−0.3 to 0 eV": 0.41, "0 to 0.3 eV": 0.25, "0 to 1.5 eV": 0.3}, "shares_at_the_fermi_level_percent": {"Ca 3d": 33, "Ga 4p": 27, "Ga 4s": 2, "Zn 3d": 1, "the rest": 37}, "states_at_the_fermi_level_per_eV_per_atom_of_its_element": {"Ca 3d": 0.41, "Zn 3d": 0.007, "Ga 4s": 0.025, "Ga 4p": 0.34}}, "structure": {"cell": {"a": 6.746, "b": 4.361, "c": 10.272}, "sites": [["Ca", "2a", 0, 0, 0], ["Ca", "2b", 0.5, 0, 0.1698], ["Zn", "2a", 0, 0, 0.2942], ["Zn", "2b", 0.5, 0, 0.8743], ["Zn", "4c", 0.1874, 0, 0.7139], ["Ga", "4c", 0.3076, 0, 0.4621]], "relaxed_in": "r²SCAN", "starting_structure": "a calculated one from the Alexandria database"}, "ground_state": {"method": "r²SCAN", "program": "our DFT code", "energy_above_hull_meV_per_atom": 44, "magnetic_order": "none"}, "notes_on_the_results": {"notes": ["Within 1.5 eV of the Fermi level the density of states, per eV and atom and averaged over about 0.1 eV, is highest (0.51) at −1.00 eV. It stays above half of that from −1.83 to +0.13 eV, which reaches beyond those 1.5 eV. Within 1.5 eV of the Fermi level it is lowest (0.23) at +0.35 eV."]}, "run_times": {"this_property": ["Our DFT code, r²SCAN single point with density of states, 2 runs (8 atoms, 486 k-points, 2,560-point k-mesh for the density of states): 41 to 44 s each on 16 vCPUs (AMD EPYC).", "Of these, the runs added for the analysis of the shells (methods run: r²SCAN) used 12 vCPU-minutes.", "Of these, the runs added for the analysis of the Fermi level (methods run: r²SCAN) used 11 vCPU-minutes.", "A calculation may also rest on runs that weren't added for it."]}}